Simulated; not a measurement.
{"material": "amorphous SiO₂/largely crystalline HfO₂ with an oxide layer of 75% V and 25% Lu", "family": "dipole layers between amorphous silica and largely crystalline hafnia", "design": {"dopant": "Lu", "codopant": "V", "share": 75}, "added_cations_1e14_per_cm2": {"Lu": 1.81, "V": 5.44}, "method": "Learned potentials made this structure. NEP89 quenched the two films, and PET-MAD relaxed them, and then, with every mass set to 25 u, melted the middle of the stack at 5000 K, held it at 3200 K for 4.5 ps, cooled it to 1400 K in 9 ps and then to 100 K, and relaxed it. r²SCAN at 500 eV (PAW, Γ point, dipole correction) then relaxed it for up to 12 steps, towards 0.12 eV/Å. Atoms tagged 0 stayed where the potentials put them, and those tagged 2 moved as one body. The undoped stacks' and crystalline oxides' values were calculated beforehand in the DFT code, with the same PAW files. A threshold shift is the vacuum step of a blank, which is the same stack with a layer of HfO₂, less this stack's.", "check_against_measurements": "This method missed its check: for six elements, differences between mean shifts were 0.32 V off, where 0.25 was allowed and predicting no change gives 0.44. That supports a large change's direction, and not its size. The other quantities are unchecked. No measured shift was compared for Lu. No measured shift was compared for V.", "limits": "There is no silicon channel, gate metal or fixed charge, and the layer was put at the interface by hand. The potentials have no explicit long-range electrostatics. PET-MAD's energies favour large dipoles more than r²SCAN's do, so it probably exaggerates differences between layers. The slab's free faces can set its gap. The melt's height is fixed by an assumed volume for each oxide, which the added thickness mostly repeats.", "note": "This is one small glass. Its step scatters from glass to glass by 0.6 to 1.2 V, depending on the layer, so only the mean of many is a prediction. A state's shares are as the DFT code divides it among the atoms, and another division would give other shares.", "zero_of_the_shifts": "The blank only adds HfO₂ to HfO₂, which should shift nothing, yet its vacuum step lies 0.26 ± 0.05 V from that of the stack with no layer, for an unknown cause. So the zero of these shifts is unsure by about that much, and those from the blank were mostly more negative than the measured ones. This layer's mean shift is negative from the blank and positive from the stack with no layer, so the calculation doesn't show which way it moves a threshold.", "threshold_shift_of_all_cells_V": {"mean": -0.112, "standard_error": 0.066, "cells": 127, "mean_from_the_stack_with_no_layer": 0.15}, "r2SCAN": {"vacuum_step_hafnia_less_silica_eV": -1.049, "slab_gap_eV": 2.273, "highest_filled_state_shares": {"O": 0.89, "Si": 0.0, "Hf": 0.03, "V": 0.01, "Lu": 0.06}, "lowest_empty_state_shares": {"O": 0.27, "Si": 0.02, "Hf": 0.01, "V": 0.7, "Lu": 0.0}, "threshold_shift_V": -1.337, "largest_force_left_eV_per_angstrom": 0.12, "dopants": {"Lu": {"effective_coordination_number": 4.91, "oxygen_bond_angstrom": 2.188, "share_of_its_oxygens_on_Si": 0.18, "share_of_its_oxygens_on_Hf": 0.64}, "V": {"effective_coordination_number": 3.81, "oxygen_bond_angstrom": 1.712, "share_of_its_oxygens_on_Si": 0.3, "share_of_its_oxygens_on_Hf": 0.48}}, "Si_O_Si_bridges": 42, "oxygens_on_one_Si": 12, "O_O_bonds": 0}, "structure_from_the_learned_potentials": {"cell_angstrom": [10.5, 10.5, 30.0], "elements": "O Si Si Si O O O Si O O O Si Si O Si O Si Si Si O Si O O Si O O O Si Si O O O O O Si O O Si O O Si O O O O Si O O Si O O O O Si O Si O O O Si Si O O Si O O O O O O O O Hf O O Hf O O O O Hf O O Hf Hf O Hf O O O Hf O Hf O O O O O Hf O Hf O O O Hf O O Hf O O Hf Hf O O Hf O O O O Hf Hf O O O O Hf O Hf O O Hf O O O Hf O O O Hf O Hf O O Hf O O O V V O Lu V O O O O O V V O O O Lu O O O V O O O", "tags": "11100011111001000110111001011001110001011000001100101011000001110010000121212211121221122211111221212111221211112122221122111122221211222222112111111111111111111111111111", "positions_angstrom": [[3.17, 4.601, 12.479], [4.233, 4.986, 11.303], [6.686, 7.014, 9.206], [1.159, 3.825, 6.077], [6.919, 7.622, 6.093], [6.469, 1.469, 6.314], [10.289, 4.093, 9.995], [9.788, 3.929, 11.526], [9.286, 0.142, 13.18], [7.703, 0.656, 11.189], [2.424, 0.417, 13.61], [8.874, 3.632, 6.403], [10.361, 4.846, 8.578], [4.882, 0.022, 19.252], [3.841, 4.795, 5.881], [1.033, 4.197, 7.664], [7.846, 0.888, 6.992], [6.87, 1.236, 9.924], [3.883, 10.32, 10.238], [4.77, 3.497, 5.482], [7.067, 4.362, 10.757], [10.243, 0.394, 10.63], [1.887, 8.087, 16.421], [8.081, 8.376, 6.977], [1.217, 0.791, 8.314], [8.337, 4.578, 11.732], [1.856, 8.238, 7.495], [5.577, 8.138, 14.655], [0.83, 10.368, 9.595], [8.982, 2.022, 6.696], [10.392, 9.069, 8.947], [5.752, 4.59, 11.682], [4.278, 9.252, 11.384], [6.241, 7.797, 10.523], [2.26, 1.358, 7.211], [3.602, 4.779, 7.48], [3.718, 9.927, 8.705], [9.212, 0.878, 11.737], [2.317, 4.683, 5.289], [7.054, 2.87, 10.104], [2.769, 3.147, 17.633], [7.567, 8.204, 8.536], [1.594, 2.268, 6.063], [10.159, 4.002, 5.451], [4.715, 6.122, 5.559], [6.066, 3.047, 6.365], [4.111, 6.606, 11.276], [5.258, 0.828, 10.108], [0.318, 7.854, 7.97], [0.245, 6.421, 8.744], [2.237, 10.472, 10.508], [8.157, 9.908, 6.436], [2.959, 0.156, 16.344], [4.162, 3.597, 8.423], [9.663, 2.416, 12.017], [5.089, 7.88, 11.626], [7.372, 3.883, 5.841], [3.384, 2.216, 8.024], [7.768, 0.681, 8.577], [3.17, 9.232, 7.328], [5.41, 7.195, 6.569], [3.932, 4.128, 9.942], [7.236, 5.556, 9.663], [0.487, 3.328, 15.605], [5.585, 6.609, 8.084], [2.811, 0.039, 6.435], [2.909, 1.929, 18.749], [9.612, 7.793, 6.85], [8.996, 4.578, 7.725], [4.389, 8.449, 6.637], [5.712, 3.369, 7.937], [4.173, 8.928, 14.639], [4.213, 10.462, 24.283], [10.218, 3.5, 19.173], [5.686, 10.463, 22.898], [6.146, 5.25, 19.232], [2.921, 8.72, 24.655], [8.206, 6.962, 22.703], [1.746, 3.513, 14.523], [7.173, 7.116, 18.822], [3.253, 0.019, 20.538], [8.209, 3.462, 22.704], [9.84, 6.803, 19.353], [4.214, 3.463, 24.285], [6.798, 5.216, 23.189], [4.286, 1.687, 21.053], [0.699, 5.323, 19.382], [5.681, 6.964, 22.895], [0.114, 1.712, 24.706], [0.114, 8.714, 24.708], [0.376, 8.592, 19.329], [4.912, 3.737, 19.723], [5.776, 1.838, 19.466], [4.763, 1.348, 14.554], [0.791, 5.565, 17.422], [2.96, 10.464, 22.697], [5.361, 8.712, 24.711], [4.276, 8.766, 20.851], [9.465, 3.462, 24.286], [7.0, 8.689, 21.024], [1.547, 5.217, 23.184], [7.513, 1.664, 14.748], [2.062, 9.847, 18.728], [10.016, 8.19, 17.314], [1.551, 1.715, 23.182], [0.43, 6.966, 22.893], [6.699, 8.859, 15.557], [6.801, 1.713, 23.191], [6.912, 5.565, 21.049], [6.969, 1.281, 20.943], [8.107, 8.744, 17.003], [8.347, 7.011, 20.651], [5.685, 3.464, 22.898], [9.595, 5.029, 20.995], [1.55, 8.715, 23.181], [0.434, 10.465, 22.892], [0.112, 5.214, 24.708], [5.359, 5.214, 24.711], [3.91, 3.41, 16.6], [3.116, 3.263, 20.582], [9.463, 6.964, 24.285], [8.212, 10.457, 22.705], [1.726, 1.682, 20.96], [8.95, 10.252, 16.014], [6.489, 4.889, 17.23], [8.415, 10.392, 20.501], [2.958, 3.465, 22.701], [9.468, 10.461, 24.284], [8.172, 5.216, 24.659], [8.174, 1.715, 24.66], [0.156, 6.618, 16.057], [2.918, 5.219, 24.654], [6.336, 1.942, 17.628], [4.35, 8.476, 17.665], [6.799, 8.714, 23.188], [2.954, 6.973, 22.699], [0.433, 3.466, 22.893], [2.922, 1.716, 24.654], [4.21, 6.965, 24.283], [5.362, 1.713, 24.711], [3.089, 7.132, 20.659], [4.712, 6.596, 19.595], [8.172, 8.713, 24.661], [5.676, 8.611, 19.343], [7.583, 3.54, 19.634], [5.828, 7.864, 13.058], [2.462, 4.262, 18.812], [1.741, 4.857, 13.465], [2.857, 9.165, 17.228], [9.496, 1.772, 20.792], [5.791, 2.733, 15.84], [3.598, 0.148, 14.648], [7.403, 9.699, 18.667], [8.41, 6.728, 15.971], [1.844, 7.106, 19.161], [1.253, 2.81, 16.986], [1.748, 8.808, 21.049], [8.988, 3.438, 20.555], [6.956, 5.683, 15.782], [10.187, 2.01, 15.159], [10.12, 4.65, 15.441], [1.547, 6.26, 14.339], [0.635, 1.583, 19.067], [9.927, 10.411, 19.046], [7.011, 4.413, 14.77], [2.045, 5.197, 21.055], [8.927, 0.882, 14.759], [9.54, 8.717, 20.891], [5.55, 6.61, 15.286], [0.377, 4.75, 12.408]]}, "structure_after_r2SCAN": {"cell_angstrom": [10.5, 10.5, 30.0], "elements": "O Si Si Si O O O Si O O O Si Si O Si O Si Si Si O Si O O Si O O O Si Si O O O O O Si O O Si O O Si O O O O Si O O Si O O O O Si O Si O O O Si Si O O Si O O O O O O O O Hf O O Hf O O O O Hf O O Hf Hf O Hf O O O Hf O Hf O O O O O Hf O Hf O O O Hf O O Hf O O Hf Hf O O Hf O O O O Hf Hf O O O O Hf O Hf O O Hf O O O Hf O O O Hf O Hf O O Hf O O O V V O Lu V O O O O O V V O O O Lu O O O V O O O", "tags": "11100011111001000110111001011001110001011000001100101011000001110010000121212211121221122211111221212111221211112122221122111122221211222222112111111111111111111111111111", "positions_angstrom": [[3.25, 4.389, 12.52], [4.236, 4.905, 11.329], [6.697, 6.992, 9.199], [1.159, 3.825, 6.077], [6.919, 7.622, 6.093], [6.469, 1.469, 6.314], [10.275, 4.04, 9.971], [9.799, 3.845, 11.512], [9.255, -0.097, 13.051], [7.67, 0.613, 11.172], [2.28, -0.115, 13.627], [8.874, 3.632, 6.403], [10.361, 4.846, 8.578], [4.684, -0.648, 19.268], [3.841, 4.795, 5.881], [1.033, 4.197, 7.664], [7.846, 0.888, 6.992], [6.853, 1.222, 9.918], [3.88, 10.283, 10.247], [4.77, 3.497, 5.482], [7.095, 4.351, 10.741], [10.23, 0.418, 10.58], [1.692, 7.506, 16.463], [8.081, 8.376, 6.977], [1.217, 0.791, 8.314], [8.371, 4.545, 11.717], [1.856, 8.238, 7.495], [5.448, 7.696, 14.66], [0.833, 10.364, 9.586], [8.982, 2.022, 6.696], [10.392, 9.069, 8.947], [5.783, 4.595, 11.662], [4.264, 9.176, 11.362], [6.201, 7.722, 10.524], [2.26, 1.358, 7.211], [3.602, 4.779, 7.48], [3.718, 9.927, 8.705], [9.183, 0.807, 11.705], [2.317, 4.683, 5.289], [7.048, 2.852, 10.102], [2.607, 2.593, 17.598], [7.567, 8.204, 8.536], [1.594, 2.268, 6.063], [10.159, 4.002, 5.451], [4.715, 6.122, 5.559], [6.066, 3.047, 6.365], [4.034, 6.518, 11.284], [5.242, 0.805, 10.124], [0.318, 7.854, 7.97], [0.245, 6.421, 8.744], [2.234, 10.447, 10.51], [8.157, 9.908, 6.436], [2.712, -0.393, 16.373], [4.162, 3.597, 8.423], [9.61, 2.341, 12.036], [5.035, 7.779, 11.615], [7.372, 3.883, 5.841], [3.384, 2.216, 8.024], [7.768, 0.681, 8.577], [3.17, 9.232, 7.328], [5.41, 7.195, 6.569], [3.934, 4.083, 9.949], [7.276, 5.541, 9.642], [0.439, 2.838, 15.448], [5.585, 6.609, 8.084], [2.811, 0.039, 6.435], [2.716, 1.337, 18.673], [9.612, 7.793, 6.85], [8.996, 4.578, 7.725], [4.389, 8.449, 6.637], [5.712, 3.369, 7.937], [3.994, 8.402, 14.727], [3.99, 9.763, 24.271], [10.008, 2.807, 19.148], [5.463, 9.764, 22.886], [5.924, 4.592, 19.196], [2.698, 8.021, 24.644], [7.983, 6.262, 22.692], [1.698, 2.977, 14.349], [6.966, 6.443, 18.842], [3.062, -0.675, 20.56], [7.986, 2.763, 22.693], [9.634, 6.156, 19.38], [3.991, 2.764, 24.274], [6.575, 4.516, 23.178], [4.059, 1.022, 21.031], [0.456, 4.652, 19.378], [5.458, 6.265, 22.884], [-0.108, 1.013, 24.694], [-0.109, 8.015, 24.697], [0.178, 7.931, 19.364], [4.691, 3.084, 19.722], [5.554, 1.177, 19.471], [4.593, 0.814, 14.635], [0.451, 4.94, 17.424], [2.737, 9.764, 22.686], [5.138, 8.012, 24.699], [4.069, 8.063, 20.832], [9.242, 2.763, 24.274], [6.784, 8.014, 21.014], [1.324, 4.518, 23.172], [7.389, 1.11, 14.779], [1.887, 9.205, 18.74], [9.842, 7.589, 17.352], [1.328, 1.016, 23.171], [0.207, 6.267, 22.881], [6.535, 8.385, 15.62], [6.578, 1.014, 23.179], [6.684, 4.873, 21.019], [6.749, 0.599, 20.938], [7.995, 8.254, 16.985], [8.117, 6.34, 20.644], [5.462, 2.765, 22.887], [9.377, 4.33, 20.98], [1.327, 8.016, 23.17], [0.212, 9.765, 22.881], [-0.111, 4.515, 24.697], [5.136, 4.515, 24.7], [3.79, 2.906, 16.624], [2.886, 2.598, 20.559], [9.24, 6.264, 24.274], [7.989, 9.758, 22.694], [1.516, 0.989, 20.909], [8.93, 9.649, 15.871], [6.301, 4.324, 17.155], [8.21, 9.725, 20.507], [2.735, 2.766, 22.69], [9.245, 9.762, 24.273], [7.949, 4.516, 24.648], [7.952, 1.016, 24.649], [0.03, 6.078, 16.058], [2.695, 4.52, 24.643], [6.144, 1.31, 17.634], [4.176, 7.868, 17.633], [6.576, 8.014, 23.177], [2.731, 6.273, 22.688], [0.21, 2.766, 22.882], [2.699, 1.017, 24.643], [3.988, 6.266, 24.272], [5.139, 1.014, 24.7], [2.877, 6.427, 20.642], [4.493, 5.925, 19.553], [7.949, 8.013, 24.65], [5.471, 7.937, 19.336], [7.361, 2.847, 19.626], [5.754, 7.702, 13.053], [2.248, 3.663, 18.798], [1.778, 4.472, 13.482], [2.693, 8.587, 17.23], [9.284, 1.097, 20.81], [5.679, 2.213, 15.884], [3.416, -0.377, 14.706], [7.217, 9.058, 18.669], [8.258, 6.193, 15.936], [1.629, 6.428, 19.158], [1.143, 2.321, 16.848], [1.546, 8.112, 21.046], [8.77, 2.742, 20.535], [6.824, 5.153, 15.725], [10.044, 1.545, 15.108], [10.121, 4.184, 15.204], [1.638, 5.766, 14.486], [0.469, 0.914, 19.008], [9.733, 9.756, 19.044], [6.952, 3.881, 14.726], [1.819, 4.51, 21.05], [8.834, 0.384, 14.702], [9.324, 8.057, 20.901], [5.471, 6.109, 15.112], [0.46, 4.589, 12.366]]}, "run_times": ["melt and quench of 2 cells with the learned potential PET-MAD, 64 runs (170 atoms): 2,165 to 5,495 s each on 4 vCPUs (AMD EPYC, Intel Xeon).", "r²SCAN relaxation, 128 runs (170 atoms): 115 to 897 s each on 16 vCPUs (AMD EPYC, Intel Xeon).", "HSE06 single point, 4 runs (170 atoms): 672 to 1,406 s each on 16 vCPUs (AMD EPYC, Intel Xeon)."]}